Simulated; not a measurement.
{"formula": "C6H9O9P3", "space_group": "P-1", "property": "Bader charges", "method": {"name": "r²SCAN+rVV10, with Bader's analysis of the density", "program": "our DFT code", "known_error": "In our tests on over 100 crystals, our DFT code's and VASP's mean charges of an element differed by 0.01 e in the median, and by about 0.3 e at most, in perchlorates, where our DFT code's match a calculation with all the electrons."}, "notes": ["Sites are numbered by element in the order of the structure's list, and are given only where an element's atoms differ by 0.05 e or more.", "A Bader charge is not an oxidation state: in a salt it's usually smaller, and in an alloy it also counts how the atoms share the space.", "Our own script averages the atoms' charges, and gives any maximum of the density on a bond between two like atoms of a non-metal or metalloid to those atoms.", "The remaining notes are on the crystal's structure and ground state.", "In a crystal of molecules, the gap in r²SCAN+rVV10 was typically 35 to 45% narrower than by G₀W₀ in our tests."], "values": {"mean_charges_e": {"C": -0.35, "H": 0.49, "P": 3.69, "O": -1.49}, "charges_of_unlike_sites_e": {"C1": -0.69, "C2": -0.02, "C3": -0.01, "C4": -0.68, "C5": -0.68, "C6": -0.01, "H1": 0.68, "H2": 0.11, "H3": 0.68, "H4": 0.68, "H5": 0.11, "H6": 0.68, "H7": 0.68, "H8": 0.11, "H9": 0.68, "O1": -1.47, "O2": -1.52, "O3": -1.47, "O4": -1.48, "O5": -1.52, "O6": -1.52, "O7": -1.46, "O8": -1.47, "O9": -1.48}, "mean_basin_volumes_Å3": {"C": 11.5, "H": 2.8, "P": 3.5, "O": 17.8}}, "structure": {"cell": {"a": 7.498, "b": 9.263, "c": 9.553, "alpha": 109.53, "beta": 103.07, "gamma": 110.92}, "sites": [["C", "2i", 0.1685, 0.3933, 0.3513], ["C", "2i", 0.1799, 0.3176, 0.4553], ["C", "2i", 0.2403, 0.5718, 0.414], ["C", "2i", 0.2579, 0.4198, 0.6213], ["C", "2i", 0.3226, 0.6753, 0.581], ["C", "2i", 0.3268, 0.5984, 0.6836], ["H", "2i", 0.0756, 0.375, -0.02], ["H", "2i", 0.1245, 0.1786, 0.4057], ["H", "2i", 0.1861, 0.0917, 0.0179], ["H", "2i", 0.192, 0.0577, 0.6239], ["H", "2i", 0.2307, 0.6295, 0.3325], ["H", "2i", 0.322, 0.9441, 0.8623], ["H", "2i", 0.3195, -0.0141, 0.4112], ["H", "2i", 0.3844, 0.6774, 0.8127], ["H", "2i", 0.3979, 0.5641, 0.0707], ["P", "2i", 0.0587, 0.2536, 0.1389], ["P", "2i", 0.2809, 0.3315, 0.761], ["P", "2i", 0.4298, 0.9067, 0.6627], ["O", "2i", 0.0032, 0.3575, 0.054], ["O", "2i", 0.1262, 0.9106, 0.8986], ["O", "2i", 0.129, 0.1337, 0.6683], ["O", "2i", 0.2304, 0.217, 0.0947], ["O", "2i", 0.2358, 0.425, 0.8989], ["O", "2i", 0.2965, 0.9492, 0.5564], ["O", "2i", 0.3413, 0.0169, 0.3226], ["O", "2i", 0.4531, 0.9792, 0.8406], ["O", "2i", 0.4958, 0.6493, 0.1866]], "relaxed_in": "r²SCAN+rVV10", "starting_structure": "a measured one from the Crystallography Open Database"}, "ground_state": {"method": "r²SCAN+rVV10", "program": "our DFT code", "energy_above_hull_meV_per_atom": 86, "magnetic_order": "none"}, "run_times": {"this_property": ["Our DFT code, r²SCAN+rVV10 single point with Bader charges (54 atoms, 80 k-points): 33 s on 16 vCPUs (AMD EPYC)."]}}